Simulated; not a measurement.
{"formula": "K2O", "space_group": "Fm-3m", "property": "relaxed structure and ground state", "method": {"name": "PBEsol", "program": "VASP 6.6.1", "in_general": "The crystal is relaxed with density functional theory in VASP, a plane-wave PAW code, using PBEsol, a GGA functional, with spin. DFT starts from a learned potential's guess (PET-MAD or PET-OMat) where that lies near the starting structure, and from the starting structure too where the guess goes far. A few collinear magnetic orders are tried wherever a moment survives, and the relaxation keeps the starting symmetry unless such an order lowers it. All this is at 0 K, for perfectly ordered crystals, without zero-point energy, spin–orbit coupling, a Hubbard U or long-range dispersion forces. VASP gives the energies, forces and stresses, and our own optimiser moves the atoms and the cell, with the stress corrected for the finite cutoff."}, "structure": {"cell": {"a": 6.332}, "sites": [["K", "8c", 0.25, 0.25, 0.25], ["O", "4a", 0, 0, 0]], "relaxed_in": "PBEsol", "starting_structure": "a measured one from the Crystallography Open Database", "before_relaxation": {"space_group": "Fm-3m", "cell": {"a": 6.436}, "sites": [["K", "8c", 0.25, 0.25, 0.25], ["O", "4a", 0, 0, 0]]}}, "values": {"volume_Å3_per_atom": 21.16, "density_g_per_cm3": 2.46, "formation_energy_eV_per_atom": -1.073, "band_gap_eV": 1.88, "least_direct_gap_eV": 2.43, "magnetic_order": "none"}, "measured": ["Measured at an unlisted temperature: a = 6.436 Å (Zintl et al., Zeitschrift für Elektrochemie und angewandte physikalische Chemie 40, 588, 1934; COD 1010878). Cells that old were often given in kX units, and so may be 0.2% too short. The relaxed volume is 4.8% smaller."], "notes_on_the_results": {"notes": ["Relaxed K₂O: space group Fm-3m, 3 atoms in the primitive cell, 21.16 Å³ per atom, 2.46 g/cm³", "Neighbours: K has 4 O at 2.74 Å [KO₄ tetrahedron]. O has 8 K at 2.74 Å [OK₈ cube]. The shortest K–K distance is 3.17 Å.", "Formation energy: −1.073 eV per atom, from bcc K (space group Im-3m) and O₂ molecules.", "Magnetism: no moments survive from a start with parallel spins.", "Band gap (PBEsol): 1.88 eV, indirect, from X to Γ. The least direct gap is 2.43 eV, at Γ."]}, "run_times": {"this_calculation": ["VASP, PBEsol single point, 2 runs (3 atoms): 9 s (4×4×4 k-mesh, spin-polarised, light settings) and 16 s (7×7×7 k-mesh) on 16 vCPUs.", "The learned potential PET-OMat, finite-difference Hessian to precondition DFT's relaxation (3 atoms): 11 s on 4 vCPUs (Intel Xeon).", "VASP, PBEsol relaxation (3 atoms, 4×4×4 k-mesh, 3 steps): 14 s on 16 vCPUs (AMD EPYC).", "VASP, PBEsol single point with band energies (3 atoms, 5×5×5 k-mesh, bands at 75 k-points): 14 s on 16 vCPUs (Intel Xeon).", "Together these used 15 vCPU-minutes."]}}